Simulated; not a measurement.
{"formula": "MgCoSiO4", "space_group": "Pnma", "property": "lattice thermal conductivity", "of": {"temperature_K": 600}, "method": {"name": "the phonons' Boltzmann equation with three-phonon, four-phonon and isotope scattering but none by spins, and wave-like tunnelling between branches, on forces from r²SCAN+U", "program": "The DFT code, phono3py 4.13 and FourPhonon 1.3, with our own scripts for the force constants", "known_error": "In our test of r²SCAN near 300 K on 44 crystals that are bonded in three dimensions, it lay typically 13% above single crystals' measured values and 50% above polycrystals', and one in ten was off by a factor of 2. None of those was a metal or a magnet, or held hydrogen."}, "notes": ["Those differ slightly, which adds to the error of any difference between the runs, and can by itself fail a check.", "The crystal is taken as perfectly ordered, and any mixing of its elements on one kind of site, as in a solid solution, would usually lower the conductivity, and greatly if their masses differ widely.", "The conductivity is a mean over directions, for the perfect lattice as it is at 0 K, whether or not that survives to this temperature.", "The force constants were fitted to the forces in 50 randomly displaced supercells, with Born charges found by perturbation theory with PBEsol+U, on the crystal as relaxed in that, with a U of 3.32 eV on Co.", "The forces are those of the antiferromagnetic state that was calculated, at 0 K. Heat that the spins carry is left out, and so is their scattering of phonons. That scattering would lower the lattice's part, above all where the spins are disordered. In our test at 300 K, MnF₂, MnO and MnTe, and NiO and Fe₂O₃ with a U, came out at 0.7 to 1.4 times their measured conductivities, but Cr₂O₃ at 3.4 times.", "The strongest bonds set the cubic forces' share, which says little of a loosely held atom.", "The carriers' medians are weighted by the heat that each mode carries, and that of the free path needn't be the product of the other two. These medians follow whichever modes still carry the heat, so more scattering can raise them.", "Branches are counted from the lowest at each wavevector.", "The phonons' mesh has 189 wavevectors, and a listed mode's share of the heat is that of all its equivalent wavevectors together. The modes nearest Γ also stand for the longer waves that the mesh misses, so their shares, and those of the lowest frequencies, depend on the mesh.", "Tunnelling between branches is in the conductivity, and is left out of the shares of the heat and of the medians.", "An element's sites are numbered in the order in which the structure lists them.", "The heat capacity and the diffusivity too are the vibrations' alone.", "Wavevectors q are in the reciprocal axes of the conventional cell.", "The remaining notes are on the crystal's structure and ground state.", "In our tests on oxides, the gap in r²SCAN with a U missed measured ones by 0.5 eV on average, and was about as often too wide as too narrow.", "r²SCAN+U can choose the wrong magnetic order, or give one to a crystal that really has none."], "values": {"conductivity_W_per_m_K": 3.6, "conductivity_by_axis_W_per_m_K": {"a": 2.4, "b": 4.1, "c": 4.4}, "isotopically_pure_conductivity_W_per_m_K": 3.7, "conductivity_in_100_nm_grains_W_per_m_K": 3.2, "conductivity_by_axis_within_one_100_nm_grain_W_per_m_K": {"a": 2.1, "b": 3.6, "c": 3.7}, "frequency_below_which_heat_is_carried_in_100_nm_grains_cm-1": {"50%": 103, "90%": 343}, "percent_of_heat_by_the_lowest_three_branches_in_100_nm_grains": 57, "lattice_thermal_diffusivity_mm2_per_s": 1.0, "isochoric_heat_capacity_MJ_per_m3_K": 3.53, "heat_carriers": {"median_free_path_nm": 9.2, "median_speed_km_per_s": 3.9, "median_lifetime_ps": 2.3, "percent_of_heat_capacity_that_carries_half_the_heat": 0.93}, "frequency_below_which_heat_is_carried_cm-1": {"50%": 91, "90%": 307}, "percent_of_heat_by_frequency_cm-1": {"0 to 100": 54, "100 to 200": 30, "200 to 300": 6, "300 to 400": 4, "400 to 500": 1, "500 to 600": 1, "over 600": 4}, "percent_of_heat_by_branch": {"1": 18, "2": 28, "3": 16, "4": 8, "5": 5, "6": 1, "7 to 84": 24}, "modes_that_carry_the_most_heat": [{"branch": 3, "at": "q = (0, 0, 1/9)", "equivalent_wavevectors": 2, "frequency_cm-1": 67, "speed_km_per_s": 8.4, "lifetime_ps": 9.4, "percent_of_heat": 5.1}, {"branch": 2, "at": "q = (0, 1/7, 1/9)", "equivalent_wavevectors": 4, "frequency_cm-1": 54, "speed_km_per_s": 4.7, "lifetime_ps": 14, "percent_of_heat": 4.7}, {"branch": 2, "at": "q = (1/3, 0, 1/9)", "equivalent_wavevectors": 4, "frequency_cm-1": 56, "speed_km_per_s": 4.1, "lifetime_ps": 13, "percent_of_heat": 4.2}, {"branch": 3, "at": "q = (0, 1/7, 0)", "equivalent_wavevectors": 2, "frequency_cm-1": 61, "speed_km_per_s": 7.5, "lifetime_ps": 6.9, "percent_of_heat": 3.2}, {"branch": 2, "at": "q = (1/3, 1/7, 1/9)", "equivalent_wavevectors": 8, "frequency_cm-1": 68, "speed_km_per_s": 4.3, "lifetime_ps": 4.6, "percent_of_heat": 2.6}, {"branch": 1, "at": "q = (1/3, 1/7, 1/9)", "equivalent_wavevectors": 8, "frequency_cm-1": 61, "speed_km_per_s": 3.8, "lifetime_ps": 5.0, "percent_of_heat": 2.3}, {"branch": 4, "at": "q = (1/3, 0, 0)", "equivalent_wavevectors": 2, "frequency_cm-1": 73, "speed_km_per_s": 6.2, "lifetime_ps": 4.7, "percent_of_heat": 2.2}, {"branch": 3, "at": "q = (0, 1/7, 1/9)", "equivalent_wavevectors": 4, "frequency_cm-1": 85, "speed_km_per_s": 7.3, "lifetime_ps": 2.9, "percent_of_heat": 2.2}], "heat_capacity_weighted_anharmonic_linewidth_percent_of_frequency": 3.6, "cubic_forces_at_classical_thermal_displacements_percent_of_harmonic": 20, "four_phonon_percent_of_heat_carrying_phonons_scattering": 11, "tunnelling_percent_of_conductivity": 20}, "structure": {"cell": {"a": 10.2, "b": 6.02, "c": 4.775}, "sites": [["Mg", "4a", 0, 0, 0], ["Co", "4c", 0.2207, 0.25, 0.4885], ["Si", "4c", 0.4054, 0.25, 0.9262], ["O", "4c", 0.0517, 0.25, 0.7264], ["O", "4c", 0.4118, 0.25, 0.2637], ["O", "8d", 0.1631, 0.5334, 0.2769]], "relaxed_in": "r²SCAN+U (U = 2.3 eV on Co)", "starting_structure": "a calculated one from the Materials Project"}, "ground_state": {"method": "r²SCAN+U", "program": "dft", "energy_above_hull_meV_per_atom": 13, "magnetic_order": "antiferromagnetic"}, "notes_on_the_results": {"notes": ["The conductivity would be 11% higher without four-phonon scattering, and unchanged in the relaxation-time approximation.", "Our own correction for the longest sound waves, which phono3py's mesh samples poorly, gives 12% of the conductivity.", "The grains' walls are taken to scatter every phonon. The conductivity in grains includes 0.72 W/(m K) of tunnelling, which was calculated again with the walls' scattering added to the modes' widths. The values by axis within one grain include tunnelling.", "Tunnelling isn't calculated again for the mean values without four-phonon scattering and with one isotope of each element, but is held at 0.72 W/(m K).", "By the fitted force constants, the lowest optical mode at Γ is 82 cm⁻¹, moving the atoms mostly along b, with 36% of its kinetic energy on O (19% on O3 and 11% on O1), 25% on Co, 22% on Mg and 17% on Si; and the lowest mode of the waves that double the cell, at q = (1/2, 0, 0), is 57 cm⁻¹, moving the atoms mostly along b, with 37% of its kinetic energy on O (19% on O3), 31% on Co, 17% on Si and 16% on Mg. A mode can be low because its atoms are heavy, so these shares needn't show which atom is held most loosely.", "A separate calculation of its harmonic spectrum, by frozen waves, found no imaginary mode at its own wavevectors."]}, "run_times": {"this_property": ["Drawing of randomly displaced supercells: 3 s on 4 vCPUs (AMD EPYC).", "r²SCAN+U single point, 12 runs (spin-polarised): from 95 s (140 atoms, 3 k-points) to 5.0 min (112 atoms, 2×2×2 k-mesh) on one H100 GPU, summing to 33 min.", "r²SCAN+U single point, 4 runs (spin-polarised): from 16 min (112 atoms, 4 k-points) to 37 min (112 atoms, 2×2×2 k-mesh) on 32 vCPUs, summing to 1.9 h.", "r²SCAN+U single point, 5 runs (spin-polarised): from 15 min (112 atoms, 3 k-points) to 37 min (140 atoms, 2 k-points) on 16 vCPUs, summing to 1.8 h.", "r²SCAN+U single point, 16 runs (spin-polarised): from 58 s to 15 min (both of those: 84 atoms, 2×2×2 k-mesh) on 16 vCPUs, summing to 86 min.", "r²SCAN+U single point, 13 runs (spin-polarised): from 8 s (140 atoms, 2 k-points) to 13 s (112 atoms, 6 k-points) on one H100 GPU, summing to 2.2 min.", "r²SCAN+U single point, 4 runs (spin-polarised): from 5.2 min (112 atoms, 2 k-points) to 20 min (140 atoms, 3 k-points) on 4 vCPUs (Intel Xeon), summing to 52 min.", "r²SCAN+U single point, with its SCF unconverged, 7 runs (spin-polarised): from 9.4 min (84 atoms, 2×2×2 k-mesh) to 34 min (140 atoms, 6 k-points) on 16 vCPUs (AMD EPYC), summing to 2.1 h.", "r²SCAN+U single point, with its SCF unconverged, 2 runs (112 atoms, spin-polarised): 37 min (3 k-points) and 41 min (2 k-points) on 4 vCPUs (Intel Xeon).", "PBEsol+U single point, 2 runs (28 atoms, 36 k-points, spin-polarised): 22 to 24 s each on 4 vCPUs.", "PBEsol+U single point (28 atoms, 120 k-points, spin-polarised): 40 s on 16 vCPUs (Intel Xeon).", "PBEsol+U search for the lowest filling of the orbitals (28 atoms, 12 k-points, spin-polarised, light settings): 58 s on 4 vCPUs (AMD EPYC).", "PBEsol+U relaxation (28 atoms, 36 k-points, spin-polarised, 5 steps): 49 s on 4 vCPUs (Intel Xeon 6975P-C).", "PBEsol+U single point with band energies, 2 runs (28 atoms, 120 k-points, spin-polarised): 32 s (bands at 72 k-points) and 35 s (bands at 4 k-points) on 16 vCPUs (AMD EPYC).", "PBEsol+U DFPT permittivity and Born charges with their ground state (28 atoms, 48 k-points, 192-point k-mesh for the field's response in a reduced basis, spin-polarised): 2.2 min on one H100 GPU.", "phono3py and FourPhonon, phonon Boltzmann transport with three-phonon scattering and randomly sampled four-phonon processes, after a fit of force constants to given forces (28 atoms, 189 three-phonon q-points): 6.0 min on 16 vCPUs (Intel Xeon).", "Together these used 159 vCPU-hours and 38 min of an H100."]}}